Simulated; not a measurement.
{"formula": "YTiCo2", "space_group": "P4/mmm", "property": "orbital make-up of the electronic states", "method": {"name": "r²SCAN, with Löwdin's projections of the states", "program": "our DFT code", "known_error": "In our tests on 61 crystals, our DFT code and VASP agreed within 0.05 eV on a centre and 1 point on a share nine times in ten, but another choice of orbitals often changes a share by 10 to 60% of itself, and typically moves a centre by 0.1 eV, or by 0.3 for an early metal's d and 0.7 for a metal's p."}, "notes": ["Our DFT code projects the states on free atoms' orbitals, made orthogonal by Löwdin's method, and our own script averages over energy, so counts and shares are approximate.", "A shell's centre is the mean energy of the middle 80% of its filled states, over all its element's atoms, and its marks are the means around their 10% and 90% points. Its count includes its share of the bonds, so a formally empty shell has one too.", "Energies are from the Fermi level, and states are counted down to −12 eV, or −17 for Y 4d and Ti 3d. A shell may have gaps between its marks, so its centre is a mean and needn't be a level. Weight in a distant band can pull a mark far out, and the centre too.", "Densities of states are of both spins, and are converged to about 5%, except beside narrow peaks and in dips. Those at the Fermi level are averaged over about 0.1 eV, so beside a steep edge they take in its tail.", "The rest of the states lies in shells that aren't named, such as most elements' outer s, or in no orbital, as between the atoms. Most metals' empty p shells aren't projected on, so their neighbours' counts and shares take in part of that weight.", "The d shell of Y is wide enough to take in part of the neighbours' states, so its weight in the filled states and at the Fermi level can be too high.", "The remaining notes are on the crystal's structure and ground state.", "r²SCAN puts the magnetic metals Cr, Fe and Co too low in energy beside many of their compounds, so one that has been made can seem unstable, most of all where that element is among its competing phases.", "r²SCAN can give a metal moments that are too large, or that the real one lacks, and can choose the wrong order."], "structure": {"cell": {"a": 3.119, "c": 6.6}, "sites": [["Y", "1a", 0, 0, 0], ["Ti", "1b", 0, 0, 0.5], ["Co", "2h", 0.5, 0.5, 0.2959]], "relaxed_in": "r²SCAN", "starting_structure": "a calculated one from the Alexandria database"}, "values": {"filled_shells": {"Y 4d": {"electrons_per_atom": 2.4, "centre_eV": -1.92, "lower_mark_eV": -3.8, "upper_mark_eV": -0.5}, "Ti 3d": {"electrons_per_atom": 3.0, "centre_eV": -1.9, "lower_mark_eV": -3.6, "upper_mark_eV": -0.5}, "Co 3d": {"electrons_per_atom": 7.8, "centre_eV": -2.0, "lower_mark_eV": -3.3, "upper_mark_eV": -0.9}}, "states_at_the_fermi_level_per_eV_per_atom": 0.46, "mean_states_per_eV_per_atom_in_ranges_from_the_fermi_level": {"−1.5 to 0 eV": 1.44, "−0.3 to 0 eV": 0.6, "0 to 0.3 eV": 0.39, "0 to 1.5 eV": 0.77}, "shares_at_the_fermi_level_percent": {"Co 3d": 27, "Y 4d": 27, "Ti 3d": 22, "the rest": 25}, "states_at_the_fermi_level_per_eV_per_atom_of_its_element": {"Y 4d": 0.49, "Ti 3d": 0.4, "Co 3d": 0.25}}, "ground_state": {"method": "r²SCAN", "program": "our DFT code", "energy_above_hull_meV_per_atom": 64, "magnetic_order": "antiferromagnetic"}, "notes_on_the_results": {"notes": ["Within 1.5 eV of the Fermi level the density of states, per eV and atom and averaged over about 0.1 eV, is highest (2.65) at −1.00 eV. Within 1.5 eV of the Fermi level it is lowest (0.36) at +0.30 eV."]}, "run_times": {"this_property": ["Our DFT code, r²SCAN single point with density of states (8 atoms, 363 k-points, 2,205-point k-mesh for the density of states, spin-polarised): 12 s on 16 vCPUs (AMD EPYC)."]}}